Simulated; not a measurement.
{"formula": "U2Co3Si5", "space_group": "Ibam", "property": "altermagnetism and spin splitting", "method": {"name": "r²SCAN", "program": "dft", "known_error": "Its classing of a given order agreed with a second analysis for all 137 antiferromagnets in our tests, so it is as sure as the calculated order and structure."}, "notes": ["The values leave out spin–orbit coupling.", "The remaining notes are on the crystal's structure and ground state.", "A partly filled 5f shell has several states in r²SCAN, and a calculation can end in one that is up to 0.1 eV per atom above the lowest, with another gap and another ranking of the magnetic orders. In our tests, r²SCAN's volumes for metals with moments on uranium ran from 4% too small to 7% too large.", "The moments on uranium are the spins alone, without the orbital moment, which opposes the spin and is usually as large or larger. The real moments on uranium, and their order, may be quite different, and in many such metals they vanish.", "DFT can miss strong correlation in the 5f bands of uranium, so the real states at the Fermi level may be quite different.", "r²SCAN can give a metal moments that are too large, or that the real one lacks, and can choose the wrong order."], "values": {"is_altermagnet": false, "largest_spin_moment_within_a_sphere_μB": 1.82}, "structure": {"cell": {"a": 9.6, "b": 10.904, "c": 5.648}, "sites": [["U", "8j", 0.2377, 0.369, 0], ["Co", "4a", 0, 0, 0.25], ["Co", "8j", 0.1202, 0.6366, 0], ["Si", "4b", 0.5, 0, 0.25], ["Si", "8g", 0, 0.2381, 0.25], ["Si", "8j", 0.1476, 0.105, 0]], "relaxed_in": "r²SCAN", "starting_structure": "a calculated one from the Materials Project"}, "ground_state": {"method": "r²SCAN", "program": "dft", "energy_above_hull_meV_per_atom": 0, "magnetic_order": "antiferromagnetic"}, "notes_on_the_results": {"notes": ["In the calculated order, spins are parallel out to 3.22 Å, and opposed in all of the U–U pairs at 3.84 Å and in none at 4.02 Å. The real crystal's pattern can be another.", "It isn't an altermagnet, since a translation takes one spin's atoms to the other's, which makes the two spins' bands the same at every k-point. None of the orders that were searched is one."]}}